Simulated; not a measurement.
{"material": "amorphous La₂O₃", "defect": "Au in place of La", "method": "These results are calculated by density functional theory, in the hybrid HSE06 unless a key names another functional. The film is modelled by 6 periodic cells, with no surface, which were chosen from 9 for a low energy and a wide gap. First the learned potential PET-MAD-S 1.6 quenched them from the melt at about 400 K/ps, with springs to keep hot anions from pairing. r²SCAN then aged each by keeping whichever of over 100 local disturbances lowered it, and r²SCAN+rVV10 relaxed it to zero stress. Plain r²SCAN then relaxed its atoms once more. Each site is a random La atom of a cell. The film only relaxes about the defect, and isn't melted or annealed with it, so an impurity that was there during growth may be bonded otherwise. Our plane-wave PAW DFT code relaxed each charge at fixed volume and spin, first in r²SCAN (500 eV) from distorted starts and from the neighbouring charges' structures, and then in HSE06 (450 eV) from the best of those, at Γ. Spin–orbit coupling and zero-point motion are left out. Charged cells have Kumagai and Oba's correction, and vertical levels that of Gake et al., both in our own code, with the film's dielectric constants from perturbation theory in r²SCAN, at Γ in one to three of its cells.", "known_error": "In our tests, mostly on vacancies, H and main-group guests in oxides and nitrides, a site's thermodynamic level in HSE06 moved by 0.05 eV in VASP at the same structures (root mean square), by 0.2 in a cell four times as large, and by 0.2 with 60% more starts, which moved a mean of six sites by 0.1. Most hardly moved, and a few by 1 eV or more. Those starts moved HSE06's vertical levels by 0.4 eV, and formation energies in both HSE06 and r²SCAN by 0.2, apart from two sites in Si₃N₄. Where we compared them, HSE06's gaps of such cells lay from about 1.5 eV under measured ones (SiO₂ and AlN) to about 1 over (Nb₂O₅), so whether a level near an edge is in a real film's gap isn't settled.", "check_against_measurements": "In HSE06, eleven vertical levels in amorphous oxides were 0.9 eV from measured absorption, photoemission and detrapping energies (root mean square), which misses our bar of 0.6, though an absorption also has the attraction that these leave out. The error in a change was 1.2 eV, against 2.1 for predicting none. HSE06's thermodynamic levels in two silicate glasses failed against redox potentials in melts: under 80% of pairs were in order, and changes were worse than predicting none. A melt compensates each charge and these cells don't, and the errors follow the defect's charge, by about 1 eV for each unit.", "definitions": "A level is the Fermi level at which two relaxed charges are equal in energy, whatever barrier lies between them. A vertical level keeps the atoms of its first charge, and has no attraction between electron and hole. Each method's edges are its own highest filled and lowest empty levels of the same cell with nothing added. They can be tail states, and they and the film's own traps can lie on the miscoordinated atoms that a fast quench leaves. U is the level at which a charge gains an electron less that at which it loses one. It is given only at sites where every carrier is on or beside the defect, and the spin on the Au changes in both steps with no bond between anions made or broken, so its mean needn't be the difference of the mean levels. A carrier counts as spread if under about half of it lies in a sphere of 15 atoms' volume. So small a cell can't hold a shallow, hydrogen-like state. A state with no unpaired electron is spin-restricted. Each method has its own state of each charge, which is the lowest that it found, except that one with a spread carrier has to be 0.7 eV lower to count, and one with a carrier trapped elsewhere 0.5 eV. Charges that weren't tried can be lower, as the film itself can trap further carriers. A bond is any contact within 0.45 Å of the covalent radii's sum that no third atom bridges at over 80°. Formation energies have the Fermi level at the method's own valence edge, and exchange atoms with fcc Au and double hcp La. They leave out what the glass itself gained, where undoing the defect shows a gain. If the Au held all the change, its formal valence would be the charge plus 3. An atom's spin or share is that in its Voronoi cell.", "charges_tried": ["+1", "0", "−1", "−2"], "site": "6 of 6", "place_angstrom": [8.41, 4.09, 10.87], "bonds_of_the_La_that_was_there_in_r2scan": "O at 2.32, O at 2.37, O at 2.41, O at 2.41, O at 2.52, O at 2.54 Å", "the_host_cells_atoms_by_number_of_bonds_in_r2scan": {"La": {"5": 3, "6": 23, "7": 14, "8": 2}, "O": {"3": 3, "4": 44, "5": 16}}, "structure_before_relaxing_made_from_the_r2scan_host": {"lattice_angstrom": [[11.763, 0.133, 0.508], [0.148, 12.619, -0.641], [0.507, -0.644, 12.442]], "positions_angstrom": {"La1": [4.9, 6.65, 0.11], "La2": [3.25, 6.05, 3.95], "La3": [11.26, 0.66, 9.32], "La4": [10.27, 8.8, 2.62], "La5": [2.39, 3.33, 6.77], "La6": [2.24, -0.14, 11.68], "La7": [8.56, 5.63, 2.0], "La8": [11.44, 1.19, 5.77], "La9": [11.15, 10.33, 11.17], "La10": [7.39, 9.09, 0.15], "La11": [10.57, 4.49, 8.13], "La12": [5.77, 4.69, 7.75], "La13": [5.37, 11.52, 13.13], "La14": [9.02, 0.75, 11.76], "La15": [5.88, 3.0, 1.33], "La16": [10.83, 2.67, 1.48], "La17": [8.22, 11.24, 5.18], "La18": [4.63, 0.29, 8.05], "La19": [3.09, 0.0, 4.68], "La20": [10.42, 10.08, 7.62], "La21": [5.29, 2.91, 4.64], "La22": [7.67, 7.21, 9.2], "La23": [2.41, 2.78, 2.23], "La24": [2.46, 9.59, 0.31], "La25": [1.73, 9.49, 4.25], "La26": [8.2, 12.56, 1.99], "La27": [4.46, 2.84, 10.71], "La28": [0.79, 7.15, 7.1], "La29": [11.17, 6.83, 11.3], "La30": [8.42, 7.64, 5.76], "La31": [1.03, 3.37, 10.28], "La32": [7.15, 10.84, 9.11], "La33": [8.69, 2.94, 4.54], "La34": [11.38, 5.59, 4.7], "La35": [5.13, 8.79, 6.54], "La36": [3.19, 6.36, 9.71], "La37": [1.31, 6.09, 0.81], "La38": [11.7, 11.97, 2.15], "La39": [7.97, 1.79, 7.76], "La40": [2.54, 10.24, 7.99], "La41": [5.28, 9.07, 2.79], "O42": [1.47, 4.91, 2.9], "O43": [10.33, 1.34, 3.71], "O44": [7.55, 0.8, 4.77], "O45": [3.27, 7.17, 1.8], "O46": [4.41, 1.22, 3.04], "O47": [1.11, 7.24, 4.57], "O48": [9.79, 9.48, 5.41], "O49": [9.73, 9.42, 0.28], "O50": [0.74, 4.85, 6.16], "O51": [6.69, 0.79, 0.65], "O52": [1.86, 7.25, 11.5], "O53": [3.02, 7.94, 7.86], "O54": [6.02, 2.31, 9.01], "O55": [9.95, 2.95, 6.5], "O56": [3.56, 10.74, 2.41], "O57": [0.97, 1.09, 1.41], "O58": [6.95, 3.37, 6.25], "O59": [11.13, 8.57, 9.47], "O60": [6.77, 7.31, 1.73], "O61": [8.06, 9.31, 7.71], "O62": [3.36, 11.28, 6.01], "O63": [6.32, 3.8, 12.03], "O64": [1.75, 2.03, 4.67], "O65": [10.68, 6.77, 1.2], "O66": [4.11, 1.57, 6.24], "O67": [8.5, 3.43, 0.53], "O68": [10.13, 4.22, 3.13], "O69": [8.18, 4.81, 8.68], "O70": [12.67, 11.51, 9.62], "O71": [6.72, 9.39, 4.86], "O72": [3.74, 2.07, 0.28], "O73": [3.93, 10.87, 11.56], "O74": [0.88, 9.51, 6.49], "O75": [3.46, 4.86, 11.63], "O76": [0.66, 9.4, 2.09], "O77": [10.22, 12.44, 6.68], "O78": [3.91, 8.33, 4.59], "O79": [7.13, 3.88, 3.13], "O80": [4.99, 10.53, 8.24], "O81": [4.28, 4.15, 2.76], "O82": [9.38, 6.87, 3.82], "O83": [7.45, 9.13, 10.51], "O84": [1.0, 11.84, 3.81], "O85": [10.2, 6.61, 6.96], "O86": [9.74, 0.25, 0.97], "O87": [6.65, 10.83, 1.75], "O88": [8.63, 6.46, 11.32], "O89": [9.62, 11.54, 9.63], "O90": [4.85, 8.98, 0.29], "O91": [0.86, 3.81, 0.19], "O92": [3.5, 4.12, 8.79], "O93": [6.42, 6.92, 7.04], "O94": [0.72, 11.12, -0.45], "O95": [9.54, 11.03, 2.99], "O96": [9.22, 2.01, 9.71], "O97": [11.63, 1.48, 11.48], "O98": [3.16, 1.04, 9.76], "O99": [0.98, 5.73, 9.03], "O100": [10.74, 4.51, 10.67], "O101": [6.94, -0.33, 7.74], "O102": [5.66, 6.17, 9.94], "O103": [4.16, 4.63, 5.79], "O104": [12.28, 2.61, 8.56], "Au105": [8.41, 4.09, 10.87]}}, "gap_in_hse06_ev": 4.62, "gap_in_r2scan_ev": 3.64, "levels": [{"charges": "+1/0", "above_valence_edge_in_hse06_ev": 0.81, "below_conduction_edge_in_hse06_ev": 3.81, "above_valence_edge_in_r2scan_ev": 0.15, "notes_on_hse06": ["Here a carrier lies mainly on the film's atoms beyond the defect's first neighbours at charge +1, in a trap that the film has anyway or that the defect made."]}, {"charges": "0/−1", "above_valence_edge_in_hse06_ev": 1.79, "below_conduction_edge_in_hse06_ev": 2.84, "above_valence_edge_in_r2scan_ev": 1.08}, {"charges": "−1/−2", "above_valence_edge_in_hse06_ev": 0.98, "below_conduction_edge_in_hse06_ev": 3.64, "above_valence_edge_in_r2scan_ev": 0.37}, {"charges": "0/−2", "above_valence_edge_in_hse06_ev": 1.39, "below_conduction_edge_in_hse06_ev": 3.24, "above_valence_edge_in_r2scan_ev": 0.72}], "vertical_levels": [{"from_charge": "0", "to_charge": "−1", "above_valence_edge_in_hse06_ev": 3.92, "below_conduction_edge_in_hse06_ev": 0.71}, {"from_charge": "−1", "to_charge": "−2", "above_valence_edge_in_hse06_ev": 2.25, "below_conduction_edge_in_hse06_ev": 2.37}], "u_by_charge_in_hse06_ev": {"−1": -0.81}, "gained_by_the_glass_itself_in_hse06_ev": 0.01, "states_in_hse06": [{"charge": "+1", "unpaired_electrons": 1, "carriers": "some trapped elsewhere in the film", "lowest_of_the_charges_tried_at_fermi_levels": "below 0.81 eV", "formation_energy_in_r2scan_ev": 7.37, "correction_included_in_hse06_ev": -0.01, "bonds_of_the_added_Au": "O at 1.99, O at 2.00, O at 2.00, O at 2.05 Å", "atoms_with_most_spin": [{"atom": "O95", "spin": 0.57, "from_the_added_atom_angstrom": 7.6, "bonds": "La at 2.43, La at 2.47, La at 2.53, La at 2.71 Å"}, {"atom": "O49", "spin": 0.41, "from_the_added_atom_angstrom": 5.9, "bonds": "La at 2.48, La at 2.49, La at 2.63, La at 2.63, La at 2.72 Å"}], "other_minima": [{"uncorrected_energy_over_this_in_hse06_ev": 0.42, "unpaired_electrons": 1}, {"uncorrected_energy_over_this_in_hse06_ev": 0.83, "unpaired_electrons": 1, "carriers": "on or beside the defect"}, {"uncorrected_energy_over_this_in_hse06_ev": 0.97, "unpaired_electrons": 1, "carriers": "on or beside the defect"}], "unpaired_electrons_tried_in_either_method": [1, 3], "starts": {"HSE06": 7, "r²SCAN": 27}, "largest_force_ev_per_angstrom": 0.021, "relaxed_positions_of_atoms_that_moved_over_0.15_angstrom": {"La1": [5.11, 6.68, -0.02], "La2": [3.35, 5.67, 4.25], "La3": [11.52, 1.17, 9.05], "La4": [10.41, 8.77, 2.73], "La5": [2.33, 3.28, 7.09], "La6": [2.49, -0.39, 11.48], "La7": [8.52, 6.17, 1.58], "La8": [10.87, 1.05, 5.4], "La9": [10.64, 10.89, 10.73], "La10": [7.54, 9.86, 0.58], "La11": [9.81, 4.49, 7.76], "La12": [5.89, 4.92, 7.44], "La13": [5.54, 12.13, 13.44], "La14": [8.24, 1.31, 11.07], "La15": [6.03, 3.54, 1.45], "La16": [10.71, 2.65, 1.02], "La17": [7.72, 10.97, 4.41], "La18": [4.54, -0.08, 8.15], "La19": [2.55, -0.17, 5.1], "La20": [10.24, 10.25, 7.08], "La21": [5.1, 2.45, 4.8], "La22": [8.01, 7.34, 9.55], "La23": [2.41, 2.75, 2.0], "La24": [2.97, 9.73, 0.47], "La25": [1.67, 9.23, 3.92], "La26": [8.43, 13.22, 1.81], "La28": [0.66, 7.05, 7.4], "La29": [12.23, 8.1, 11.7], "La30": [8.16, 7.43, 5.77], "La31": [-0.05, 4.28, 10.46], "La33": [8.57, 3.51, 4.23], "La34": [11.49, 5.53, 4.8], "La35": [4.77, 8.75, 6.56], "La36": [3.45, 6.28, 9.72], "La37": [1.49, 6.21, 0.98], "La38": [11.76, 11.85, 1.58], "La39": [7.89, 1.17, 7.42], "La40": [1.98, 10.1, 8.0], "La41": [5.15, 8.58, 2.96], "O42": [1.56, 4.72, 2.9], "O43": [10.18, 1.9, 3.25], "O44": [8.42, 0.61, 5.14], "O45": [3.47, 7.17, 1.9], "O46": [3.54, 1.09, 3.35], "O47": [0.39, 7.38, 3.32], "O48": [9.49, 9.5, 5.08], "O49": [10.01, 10.08, 0.48], "O50": [1.51, 5.31, 5.91], "O51": [6.8, 1.13, 0.6], "O52": [2.66, 7.33, 11.66], "O53": [2.87, 7.9, 7.97], "O54": [6.42, 0.76, 9.55], "O55": [10.32, 3.44, 5.76], "O56": [3.51, 10.29, 2.75], "O57": [0.97, 1.13, 0.9], "O58": [7.06, 3.17, 6.23], "O59": [11.58, 9.08, 9.45], "O60": [6.26, 5.85, 1.81], "O61": [8.22, 9.03, 7.77], "O62": [3.21, 10.93, 6.18], "O63": [6.78, 3.43, 11.46], "O64": [1.01, 1.29, 6.36], "O65": [10.92, 7.15, 0.85], "O66": [3.89, 1.32, 6.42], "O67": [8.61, 3.83, 1.65], "O68": [9.12, 5.86, 4.01], "O69": [8.01, 5.93, 7.65], "O70": [12.52, 11.97, 9.5], "O71": [6.38, 9.18, 4.88], "O72": [3.97, 2.28, 0.41], "O73": [4.25, 11.08, 11.99], "O74": [0.62, 9.32, 6.23], "O75": [3.83, 4.7, 11.74], "O76": [0.79, 9.54, 1.57], "O77": [10.26, 12.74, 6.81], "O78": [3.52, 8.04, 4.69], "O79": [6.78, 2.26, 3.22], "O80": [4.85, 10.42, 8.48], "O81": [4.3, 3.83, 3.03], "O82": [8.06, 8.4, 2.26], "O83": [8.24, 9.52, 10.7], "O84": [0.68, 11.87, 3.42], "O85": [10.53, 6.55, 6.71], "O86": [9.88, 0.41, 0.7], "O87": [6.73, 11.48, 2.14], "O88": [8.02, 6.07, 11.8], "O89": [9.22, 12.02, 9.29], "O90": [5.35, 8.96, 0.56], "O91": [0.49, 4.2, 0.01], "O92": [3.86, 4.11, 8.77], "O93": [5.86, 6.74, 6.14], "O94": [0.94, 10.87, -1.04], "O95": [9.63, 11.1, 2.5], "O96": [8.51, 3.01, 9.22], "O97": [10.65, 2.15, 11.13], "O99": [1.02, 6.16, 9.59], "O100": [9.79, 5.56, 9.95], "O101": [6.79, -0.8, 7.2], "O102": [5.82, 6.53, 9.69], "O103": [4.17, 4.23, 5.88], "O104": [11.99, 3.53, 8.86], "Au105": [8.27, 4.47, 10.63]}}, {"charge": "0", "unpaired_electrons": 0, "carriers": "on or beside the defect", "lowest_of_the_charges_tried_at_fermi_levels": "above 0.81 eV and below 1.39 eV", "formation_energy_in_r2scan_ev": 7.52, "bonds_of_the_added_Au": "O at 1.99, O at 2.00, O at 2.00, O at 2.05 Å", "other_minima": [{"uncorrected_energy_over_this_in_hse06_ev": 0.17, "unpaired_electrons": 0, "carriers": "some trapped elsewhere in the film"}, {"uncorrected_energy_over_this_in_hse06_ev": 0.49, "unpaired_electrons": 0}, {"uncorrected_energy_over_this_in_hse06_ev": 0.8, "unpaired_electrons": 0}], "unpaired_electrons_tried_in_either_method": [0, 2], "starts": {"HSE06": 6, "r²SCAN": 26}, "largest_force_ev_per_angstrom": 0.008, "relaxed_positions_of_atoms_that_moved_over_0.15_angstrom": {"La1": [5.12, 6.68, 0.02], "La2": [3.38, 5.7, 4.23], "La3": [11.51, 1.15, 9.03], "La4": [10.37, 8.88, 2.75], "La5": [2.32, 3.28, 7.08], "La6": [2.47, -0.4, 11.5], "La7": [8.56, 6.16, 1.6], "La8": [10.84, 0.95, 5.38], "La9": [10.67, 10.87, 10.75], "La10": [7.59, 9.85, 0.54], "La11": [9.82, 4.49, 7.77], "La12": [5.87, 4.94, 7.45], "La13": [5.55, 12.1, 13.47], "La14": [8.25, 1.29, 11.1], "La15": [6.06, 3.52, 1.46], "La16": [10.71, 2.63, 1.04], "La17": [7.81, 11.0, 4.45], "La18": [4.53, -0.06, 8.16], "La19": [2.56, -0.16, 5.09], "La20": [10.27, 10.18, 7.14], "La21": [5.11, 2.46, 4.81], "La22": [8.0, 7.33, 9.55], "La23": [2.43, 2.75, 1.99], "La24": [2.95, 9.74, 0.44], "La25": [1.66, 9.24, 3.9], "La26": [8.45, 13.15, 1.87], "La27": [4.55, 2.72, 10.67], "La28": [0.7, 7.04, 7.38], "La29": [12.19, 8.06, 11.68], "La30": [8.16, 7.42, 5.76], "La31": [-0.03, 4.24, 10.46], "La33": [8.57, 3.46, 4.27], "La35": [4.79, 8.77, 6.54], "La36": [3.45, 6.26, 9.73], "La37": [1.48, 6.22, 0.98], "La38": [11.7, 11.84, 1.6], "La39": [7.88, 1.19, 7.46], "La40": [2.01, 10.09, 8.0], "La41": [5.16, 8.68, 2.94], "O42": [1.57, 4.74, 2.9], "O43": [10.19, 1.89, 3.27], "O44": [8.36, 0.74, 5.21], "O45": [3.48, 7.18, 1.92], "O46": [3.57, 1.11, 3.36], "O47": [0.35, 7.41, 3.32], "O48": [9.5, 9.43, 5.13], "O49": [9.96, 9.97, 0.18], "O50": [1.52, 5.31, 5.89], "O51": [6.8, 1.07, 0.61], "O52": [2.67, 7.3, 11.67], "O53": [2.89, 7.89, 7.98], "O54": [6.38, 0.82, 9.58], "O55": [10.33, 3.4, 5.79], "O56": [3.51, 10.34, 2.72], "O57": [0.97, 1.12, 0.93], "O58": [7.04, 3.2, 6.26], "O59": [11.54, 9.08, 9.37], "O60": [6.29, 5.82, 1.82], "O61": [8.18, 9.01, 7.77], "O62": [3.23, 10.94, 6.17], "O63": [6.8, 3.41, 11.47], "O64": [0.99, 1.26, 6.36], "O65": [10.93, 7.09, 0.84], "O66": [3.87, 1.35, 6.43], "O67": [8.62, 3.82, 1.64], "O68": [9.12, 5.82, 4.03], "O69": [8.01, 5.92, 7.65], "O70": [12.54, 11.96, 9.48], "O71": [6.4, 9.21, 4.87], "O72": [3.99, 2.28, 0.42], "O73": [4.26, 11.08, 11.99], "O74": [0.66, 9.31, 6.2], "O75": [3.85, 4.69, 11.75], "O76": [0.77, 9.54, 1.54], "O77": [10.25, 12.65, 6.8], "O78": [3.53, 8.08, 4.68], "O79": [6.78, 2.23, 3.23], "O80": [4.78, 10.43, 8.48], "O81": [4.31, 3.85, 3.03], "O82": [8.1, 8.41, 2.25], "O83": [8.09, 9.49, 10.66], "O84": [0.74, 11.84, 3.43], "O85": [10.54, 6.55, 6.71], "O86": [9.88, 0.39, 0.73], "O87": [6.74, 11.43, 2.18], "O88": [8.02, 6.05, 11.81], "O89": [9.18, 12.01, 9.31], "O90": [5.35, 8.97, 0.55], "O91": [0.52, 4.17, 0.02], "O92": [3.85, 4.09, 8.77], "O93": [5.85, 6.75, 6.13], "O94": [0.94, 10.86, -1.07], "O95": [9.7, 11.25, 2.77], "O96": [8.56, 2.98, 9.24], "O97": [10.67, 2.12, 11.15], "O99": [1.04, 6.12, 9.55], "O100": [9.81, 5.54, 9.96], "O101": [6.78, -0.78, 7.24], "O102": [5.82, 6.5, 9.67], "O103": [4.17, 4.24, 5.87], "O104": [12.0, 3.49, 8.86], "Au105": [8.29, 4.45, 10.65]}}, {"charge": "−1", "unpaired_electrons": 1, "carriers": "on or beside the defect", "formation_energy_in_r2scan_ev": 8.59, "correction_included_in_hse06_ev": 0.07, "bonds_of_the_added_Au": "O at 2.00, O at 2.00, O at 2.26 Å", "atoms_with_most_spin": [{"atom": "O88", "spin": 0.43, "from_the_added_atom_angstrom": 2.3, "bonds": "Au at 2.26, La at 2.53, La at 2.55, La at 2.60, La at 2.60 Å"}, {"atom": "Au105", "spin": 0.36}], "other_minima": [{"uncorrected_energy_over_this_in_hse06_ev": 1.13, "unpaired_electrons": 1}, {"uncorrected_energy_over_this_in_hse06_ev": 1.22, "unpaired_electrons": 1}], "unpaired_electrons_tried_in_either_method": [1], "starts": {"HSE06": 6, "r²SCAN": 26}, "largest_force_ev_per_angstrom": 0.018, "relaxed_positions_of_atoms_that_moved_over_0.15_angstrom": {"La1": [5.08, 6.69, 0.02], "La2": [3.34, 5.69, 4.22], "La3": [11.32, 1.17, 8.96], "La4": [10.38, 8.89, 2.77], "La5": [2.29, 3.25, 7.08], "La6": [2.42, -0.39, 11.47], "La7": [8.56, 6.2, 1.67], "La8": [10.81, 0.88, 5.35], "La9": [10.59, 10.88, 10.73], "La10": [7.56, 9.68, 0.46], "La11": [9.82, 4.4, 7.85], "La12": [5.83, 4.9, 7.44], "La13": [5.6, 12.13, 13.38], "La14": [8.25, 1.39, 10.95], "La15": [6.08, 3.52, 1.44], "La16": [10.69, 2.64, 1.06], "La17": [7.82, 10.92, 4.4], "La18": [4.51, -0.06, 8.15], "La19": [2.56, -0.17, 5.06], "La20": [10.25, 10.11, 7.13], "La21": [5.09, 2.45, 4.76], "La22": [7.99, 7.3, 9.54], "La23": [2.43, 2.77, 1.95], "La24": [2.92, 9.78, 0.43], "La25": [1.65, 9.23, 3.92], "La26": [8.44, 13.1, 1.83], "La27": [4.57, 2.72, 10.65], "La28": [0.68, 7.03, 7.41], "La29": [12.16, 8.07, 11.69], "La30": [8.14, 7.36, 5.78], "La31": [-0.02, 4.24, 10.49], "La32": [7.1, 10.75, 8.95], "La33": [8.56, 3.42, 4.25], "La34": [11.45, 5.52, 4.83], "La35": [4.77, 8.8, 6.56], "La36": [3.44, 6.26, 9.75], "La37": [1.45, 6.24, 1.02], "La38": [11.7, 11.83, 1.58], "La39": [7.83, 1.13, 7.34], "La40": [1.96, 10.11, 8.0], "La41": [5.12, 8.68, 2.95], "O42": [1.55, 4.72, 2.93], "O43": [10.17, 1.86, 3.26], "O44": [8.3, 0.68, 5.1], "O45": [3.47, 7.12, 1.96], "O46": [3.57, 1.09, 3.31], "O47": [0.36, 7.38, 3.31], "O48": [9.47, 9.34, 5.12], "O49": [9.94, 9.99, 0.21], "O50": [1.49, 5.3, 5.92], "O51": [6.84, 1.11, 0.51], "O52": [2.66, 7.31, 11.7], "O53": [2.87, 7.92, 7.99], "O54": [6.33, 1.07, 9.45], "O55": [10.31, 3.44, 5.77], "O56": [3.48, 10.32, 2.75], "O57": [0.97, 1.13, 0.92], "O58": [6.99, 3.19, 6.21], "O59": [11.53, 9.07, 9.39], "O60": [6.31, 5.83, 1.76], "O61": [8.11, 8.95, 7.76], "O62": [3.2, 10.94, 6.16], "O63": [6.79, 3.45, 11.51], "O64": [0.94, 1.26, 6.32], "O65": [10.92, 7.1, 0.88], "O66": [3.85, 1.34, 6.41], "O67": [8.63, 3.85, 1.73], "O68": [9.08, 5.82, 4.05], "O69": [7.99, 5.79, 7.7], "O70": [12.44, 11.98, 9.47], "O71": [6.36, 9.17, 4.86], "O72": [4.01, 2.29, 0.4], "O73": [4.23, 11.12, 11.97], "O74": [0.66, 9.27, 6.2], "O75": [3.83, 4.7, 11.73], "O76": [0.77, 9.53, 1.54], "O78": [3.52, 8.07, 4.69], "O79": [6.75, 2.17, 3.18], "O80": [4.74, 10.46, 8.51], "O81": [4.31, 3.86, 3.01], "O82": [8.1, 8.43, 2.36], "O83": [8.12, 9.51, 10.61], "O84": [0.76, 11.84, 3.4], "O85": [10.52, 6.56, 6.74], "O86": [9.93, 0.37, 0.74], "O87": [6.77, 11.37, 2.08], "O88": [8.03, 6.61, 11.97], "O89": [9.12, 12.01, 9.29], "O90": [5.25, 8.98, 0.56], "O91": [0.51, 4.17, 0.07], "O92": [3.82, 4.1, 8.76], "O93": [5.83, 6.75, 6.2], "O94": [0.95, 10.84, -1.08], "O95": [9.76, 11.26, 2.84], "O96": [9.18, 2.33, 8.76], "O97": [10.61, 2.18, 11.22], "O99": [1.04, 6.13, 9.58], "O100": [9.84, 5.59, 10.08], "O101": [6.73, -0.92, 7.26], "O102": [5.81, 6.48, 9.74], "O103": [4.13, 4.22, 5.86], "O104": [12.03, 3.49, 8.89], "Au105": [8.33, 4.61, 10.95]}}, {"charge": "−2", "unpaired_electrons": 0, "carriers": "on or beside the defect", "lowest_of_the_charges_tried_at_fermi_levels": "above 1.39 eV", "formation_energy_in_r2scan_ev": 8.96, "correction_included_in_hse06_ev": 0.25, "bonds_of_the_added_Au": "O at 1.99, O at 2.02 Å", "other_minima": [{"uncorrected_energy_over_this_in_hse06_ev": 1.36, "unpaired_electrons": 0}], "unpaired_electrons_tried_in_either_method": [0, 2], "starts": {"HSE06": 4, "r²SCAN": 26}, "largest_force_ev_per_angstrom": 0.016, "relaxed_positions_of_atoms_that_moved_over_0.15_angstrom": {"La1": [5.17, 6.83, 0.0], "La2": [3.37, 5.7, 4.25], "La3": [11.37, 1.14, 8.97], "La4": [10.4, 8.87, 2.83], "La5": [2.32, 3.25, 7.1], "La6": [2.42, -0.37, 11.5], "La7": [8.55, 6.29, 1.56], "La8": [10.83, 0.92, 5.38], "La9": [10.61, 10.86, 10.77], "La10": [7.6, 9.72, 0.5], "La11": [9.82, 4.38, 7.88], "La12": [5.87, 4.89, 7.48], "La13": [5.61, 12.12, 13.42], "La14": [8.28, 1.35, 10.95], "La15": [6.1, 3.55, 1.44], "La16": [10.7, 2.64, 1.08], "La17": [7.85, 10.9, 4.43], "La18": [4.54, -0.07, 8.18], "La19": [2.58, -0.17, 5.08], "La20": [10.28, 10.11, 7.18], "La21": [5.14, 2.46, 4.79], "La22": [8.08, 7.27, 9.7], "La23": [2.45, 2.76, 2.0], "La24": [2.91, 9.82, 0.48], "La25": [1.67, 9.23, 3.98], "La26": [8.44, 13.11, 1.88], "La27": [4.58, 2.73, 10.69], "La28": [0.7, 7.0, 7.46], "La29": [12.2, 8.06, 11.74], "La30": [8.18, 7.36, 5.85], "La31": [-0.01, 4.21, 10.51], "La32": [7.14, 10.72, 8.97], "La33": [8.59, 3.51, 4.23], "La34": [11.48, 5.54, 4.86], "La35": [4.81, 8.78, 6.6], "La36": [3.47, 6.26, 9.79], "La37": [1.53, 6.23, 1.02], "La38": [11.69, 11.83, 1.61], "La39": [7.85, 1.1, 7.35], "La40": [2.0, 10.09, 8.05], "La41": [5.13, 8.74, 2.99], "O42": [1.59, 4.73, 2.95], "O43": [10.16, 1.89, 3.28], "O44": [8.3, 0.66, 5.12], "O45": [3.5, 7.17, 2.01], "O46": [3.61, 1.11, 3.34], "O47": [0.41, 7.4, 3.38], "O48": [9.52, 9.33, 5.17], "O49": [10.01, 10.0, 0.25], "O50": [1.53, 5.3, 5.94], "O51": [6.86, 1.08, 0.54], "O52": [2.71, 7.33, 11.73], "O53": [2.9, 7.88, 8.03], "O54": [6.38, 1.0, 9.46], "O55": [10.34, 3.47, 5.76], "O56": [3.47, 10.37, 2.83], "O57": [0.97, 1.14, 0.96], "O58": [7.03, 3.21, 6.24], "O59": [11.56, 9.03, 9.45], "O60": [6.33, 5.84, 1.72], "O61": [8.15, 8.92, 7.82], "O62": [3.2, 10.94, 6.19], "O63": [6.8, 3.3, 11.49], "O64": [0.98, 1.29, 6.32], "O65": [10.97, 7.09, 0.91], "O66": [3.91, 1.33, 6.43], "O67": [8.67, 3.92, 1.71], "O68": [9.13, 5.87, 4.06], "O69": [8.01, 5.8, 7.75], "O70": [12.48, 11.94, 9.48], "O71": [6.39, 9.16, 4.91], "O72": [4.02, 2.3, 0.44], "O73": [4.22, 11.16, 12.0], "O74": [0.69, 9.24, 6.27], "O75": [3.9, 4.74, 11.77], "O76": [0.79, 9.55, 1.61], "O78": [3.54, 8.08, 4.74], "O79": [6.8, 2.24, 3.2], "O80": [4.75, 10.44, 8.54], "O81": [4.35, 3.87, 3.04], "O82": [8.14, 8.48, 2.43], "O83": [8.22, 9.56, 10.64], "O84": [0.77, 11.92, 3.4], "O85": [10.55, 6.53, 6.79], "O86": [9.92, 0.37, 0.77], "O87": [6.74, 11.43, 2.22], "O88": [8.0, 6.91, 12.11], "O89": [9.17, 11.97, 9.26], "O90": [5.21, 9.12, 0.63], "O91": [0.57, 4.15, 0.08], "O92": [3.87, 4.1, 8.8], "O93": [5.85, 6.74, 6.23], "O94": [0.97, 10.85, -1.04], "O95": [9.77, 11.26, 2.87], "O96": [9.27, 2.24, 8.71], "O97": [10.7, 2.09, 11.21], "O99": [1.08, 6.1, 9.64], "O100": [9.85, 5.51, 10.11], "O101": [6.76, -0.96, 7.29], "O102": [5.85, 6.52, 9.85], "O103": [4.17, 4.22, 5.88], "O104": [12.06, 3.49, 8.91], "Au105": [8.33, 4.42, 10.87]}}]}